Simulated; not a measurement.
{"formula": "Sr4Te2SeS", "space_group": "P2/m", "property": "dielectric response", "method": {"name": "r²SCAN perturbation theory for the field, and r²SCAN+rVV10 finite displacements for the vibrations, at 0 K", "program": "dft", "known_error": "In our tests against measurements, in r²SCAN, electronic permittivities of main-group and closed-shell compounds were typically 4% too high (65 crystals), and static ones under 20 were 4% off (85, mostly measured at room temperature)."}, "notes": ["The indices and the reflectance, at normal incidence, hold well below the gap and above the vibrations, and the polarisability is by Clausius and Mossotti's relation. A single permittivity is a mean over directions, and the single index and the reflectance follow from the mean electronic permittivity. The principal indices are listed lowest first, and the birefringence is their spread.", "Tensors have x along a and y in the plane of a and b, and a Born tensor is that of the atom at its site's listed position, with a row for each direction of the field. An element's sites are numbered in the structure's order.", "The listed frequencies are harmonic, at Γ and transverse, with each degenerate set given once. Stability away from Γ wasn't calculated.", "The values leave out spin–orbit coupling.", "The remaining notes are on the crystal's structure and ground state.", "The gap in r²SCAN+rVV10 is typically 20 to 30% too narrow, by our tests.", "With spin–orbit coupling a gap in r²SCAN+rVV10 is usually too narrow, so it needn't be nearer the real one than the gap without."], "values": {"static_permittivity": 10.6, "electronic_permittivity": 5.02, "ionic_permittivity": 5.56, "refractive_index": 2.24, "principal_refractive_indices": [2.233, 2.245, 2.246], "birefringence": 0.013, "reflectance_below_the_gap": 0.147, "electronic_polarisability_Å3_per_formula_unit": 35.8, "static_permittivity_tensor": [[10.6, 0, 0], [0, 10.6, 0], [0, 0, 10.5]], "electronic_permittivity_tensor": [[5.04, 0, 0], [0, 5.04, 0], [0, 0, 4.99]], "born_charges_e": [{"site": "Sr1", "mean": 2.36, "tensor": [[2.34, 0, 0.01], [0, 2.35, 0], [0.02, 0, 2.38]]}, {"site": "Sr2", "mean": 2.37, "tensor": [[2.37, 0, -0.01], [0, 2.35, 0], [-0.01, 0, 2.39]]}, {"site": "Te1", "mean": -2.25, "tensor": [[-2.25, 0, 0.01], [0, -2.23, 0], [0.01, 0, -2.26]]}, {"site": "Te2", "mean": -2.23, "tensor": [[-2.21, 0, -0.01], [0, -2.23, 0], [-0.01, 0, -2.25]]}, {"site": "Se", "mean": -2.42, "tensor": [[-2.4, 0, -0.01], [0, -2.42, 0], [-0.02, 0, -2.43]]}, {"site": "S", "mean": -2.55, "tensor": [[-2.55, 0, 0.01], [0, -2.52, 0], [0.01, 0, -2.59]]}], "infrared_active_frequencies_cm-1": [60, 60, 86, 105, 106, 112, 115, 127, 130, 140, 141, 146, 162, 181, 185], "permittivity_that_each_adds": [0.01, 0.01, 0.02, 0.11, 0.22, 0.36, 0.28, 0.66, 0.6, 0.65, 0.63, 0.44, 0.73, 0.49, 0.35], "other_optical_frequencies_cm-1": [93, 94, 106, 107, 159, 166], "highest_polar_longitudinal_frequency_cm-1": 223}, "structure": {"cell": {"a": 7.82, "b": 4.514, "c": 7.861, "beta": 109.36}, "sites": [["Sr", "2m", 0.2478, 0, 0.7316], ["Sr", "2n", 0.2606, 0.5, 0.2706], ["Te", "1a", 0, 0, 0], ["Te", "1e", 0.5, 0.5, 0], ["Se", "1f", 0, 0.5, 0.5], ["S", "1g", 0.5, 0, 0.5]], "relaxed_in": "r²SCAN+rVV10", "starting_structure": "a calculated one from the Alexandria database"}, "ground_state": {"method": "r²SCAN+rVV10", "program": "dft", "energy_above_hull_meV_per_atom": 32, "magnetic_order": "none"}, "notes_on_the_results": {"notes": ["Of the 5.56 that the ions add to the mean permittivity, 0.73 comes from the vibration at 162 cm⁻¹ (kinetic energy 88% S and 12% Sr), 0.66 from that at 127 cm⁻¹ (58% Te, 30% Sr and 12% Se) and 0.65 from that at 140 cm⁻¹ (52% Sr, 35% Se and 13% Te). The lowest vibration that adds 0.1 or more is at 105 cm⁻¹ (56% Te and 35% Se), and adds 0.11. The polar vibrations' mean frequency, weighted by what each adds and taken over inverse squares, is 137 cm⁻¹.", "The lowest optical vibration's kinetic energy is 46% Sr and 45% Te, and the highest one's 89% S.", "The structure's symmetry forbids piezoelectricity."]}, "run_times": {"this_property": ["r²SCAN+rVV10 finite-difference Γ-point phonons with their ground state (8 atoms, 54 k-points): 32 s on 16 vCPUs (AMD EPYC).", "r²SCAN DFPT permittivity and Born charges with their ground state (8 atoms, 54 k-points, further k-points of its own for the field's response): 30 s on 16 vCPUs (Intel Xeon).", "Together these used 17 vCPU-minutes."]}}